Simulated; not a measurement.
{"material": "amorphous Al₀.₈Be₀.₂O₁.₄ on 4H-SiC", "family": "amorphous insulators on GaN and silicon carbide", "design": {"channel": "4H-SiC", "host": "Al", "guest": "Be", "share": 0.2, "nitrogen": 0}, "what": "one cell of amorphous Al₀.₈Be₀.₂O₁.₄", "formula": "Al44Be11O77", "method": "Quenched from the melt with the learned potential PET-MAD, which also gave the vibrations, and relaxed with its cell in r²SCAN (our DFT code). The gap with vibrations is from one snapshot, so its difference from the gap at rest is noisy. A gap is at Γ. It passes over one filled level for every 20 anions, and up to as many empty ones that are spread over fewer than ten atoms. Our DFT code is version 0.2.0, and VASP is version 6.6.1, in our patched build r10. PET-MAD gives forces in two ways, as the gradient of its energy and by a quicker direct prediction, which needn't agree with it. This cell was quenched with the gradient, and the glasses in the method's own check against measurements with the direct forces. The optical permittivity is from r²SCAN in VASP.", "check_against_measurements": {"summary": "Barriers for holes were compared with 18 photoemission values from three groups, mostly of simple oxides on GaN. A change of insulator within one group's values was 0.63 eV off, against 1.03 eV for predicting no change, but among the metal oxides alone it was hardly better than predicting no change. Barriers for electrons failed the same check (1.6 eV off, no better than no change), and oxynitrides, the interface's own dipole and the other properties are unchecked.", "properties": {"barrier for holes": {"bar": "missed, with an error in a change of 0.63 eV, where 0.5 was allowed and predicting no change gives 1.03", "least_change_taken_as_resolved": "0.65 eV"}}, "failed": {"barrier for electrons": "an error in a change of 1.63 eV, against a bar of 0.50 and 1.60 for predicting no change"}}, "known_limit": "Against 12 measured cases on GaN and SiC, ten of this method's conduction edges were within about 0.8 eV, as often high as low. MgO's was about 3 eV too low, and that of an oxide of Al and Ti 1.5 eV too high. So a change in the barrier for electrons between insulators was no better than predicting none.", "caveats": ["By our own rule, a cell is partly crystallised if its cations' strongest Bragg peak is over half a perfect crystal's. Glassy ones have 0.15 to 0.4 of it, and some lie between.", "The hybrid's gaps of these glasses can miss those of real films by about 2 eV either way. Silica's is 9.9 eV against a measured 8.9 (Afanas'ev and Stesmans, 2000), and MgO's barriers on GaN are 2.3 eV for holes and 0.1 for electrons, against a measured 1.2 and 2.8 (Supardan and colleagues, 2019)."], "quench_ps": 14.4, "partly_crystallised": false, "density_g_cm3": 2.893, "optical_permittivity_zz": 2.674, "gap_ev": {"r2scan": 4.5, "hse06": 5.595, "dielectric_dependent_pbe0": 7.589, "dielectric_dependent_pbe0_with_vibrations": 7.22}, "cations": {"Al": {"anions_around": 4.477, "median_bond_angstrom": 1.803}, "Be": {"anions_around": 3.727, "median_bond_angstrom": 1.637}}, "largest_force_left_ev_angstrom": 0.053, "structure_from_learned_potential": {"lattice_angstrom": [[11.312, 0.0, 0.0], [0.0, 11.312, 0.0], [0.0, 0.0, 11.312]], "sites_fractional": [["Al", 0.6226, 0.2167, 0.6995], ["Al", 0.3392, 0.7019, 0.3371], ["O", 0.2489, 0.4052, 0.5646], ["O", 0.8974, 0.3847, 0.2276], ["O", 0.9604, 0.6586, 0.8329], ["O", 0.5469, 0.073, 0.6868], ["Be", 0.993, 0.6542, 0.3444], ["Al", 0.3847, 0.7917, 0.5755], ["Al", 0.2498, 0.9158, 0.7863], ["O", 0.2744, 0.5859, 0.4166], ["O", 0.4502, 0.8959, 0.2193], ["Al", 0.9049, 0.8701, 0.3608], ["O", 0.3942, 0.9293, 0.8395], ["Be", 0.12, 0.9126, 0.3836], ["O", 0.3769, 0.8244, 0.4262], ["O", 0.9164, 0.2416, 0.3933], ["Al", 0.2139, 0.0306, 0.5766], ["O", 0.01, 0.0093, 0.3483], ["Al", 0.1237, 0.0503, 0.2168], ["O", 0.2568, 0.0584, 0.1203], ["O", 0.9215, 0.8209, 0.5184], ["O", 0.0829, 0.7075, 0.6403], ["O", 0.0055, 0.3846, 0.5914], ["Al", 0.9807, 0.1173, 0.4605], ["O", 0.9797, 0.4955, 0.0033], ["O", 0.7207, 0.4974, 0.0744], ["O", 0.4469, 0.154, 0.2392], ["Be", 0.6632, 0.0074, 0.3784], ["Al", 0.9386, 0.9257, 0.0703], ["O", 0.4812, 0.3948, 0.1289], ["O", 0.1148, 0.3625, 0.3535], ["Be", 0.2226, 0.7514, 0.9572], ["Al", 0.396, 0.9747, 0.365], ["O", 0.2667, 0.4526, 0.9738], ["O", 0.8658, 0.2795, 0.0169], ["Al", 0.589, 0.3713, 0.4577], ["Be", 0.0062, 0.2962, 0.2842], ["Al", 0.0223, 0.5607, 0.6023], ["Al", 0.115, 0.1753, 0.7972], ["Be", 0.8114, 0.7305, 0.2076], ["O", 0.256, 0.7678, 0.2277], ["O", 0.8731, 0.448, 0.7956], ["Al", 0.5723, 0.6683, 0.6112], ["Al", 0.3783, 0.497, 0.5102], ["O", 0.676, 0.787, 0.2007], ["Al", 0.1237, 0.324, 0.5037], ["Al", 0.6335, 0.5885, 0.9886], ["Al", 0.5277, 0.4517, 0.7439], ["O", 0.2325, 0.9757, 0.3147], ["Al", 0.2509, 0.2921, 0.9517], ["O", 0.2762, 0.4982, 0.2174], ["Be", 0.2599, 0.4244, 0.1096], ["O", 0.6357, 0.2283, 0.064], ["O", 0.3987, 0.2311, 0.9771], ["Al", 0.1101, 0.7549, 0.1827], ["O", 0.5709, 0.3127, 0.8085], ["O", 0.8994, 0.0598, 0.5786], ["O", 0.8996, 0.6928, 0.1023], ["O", 0.8524, 0.6834, 0.3373], ["O", 0.7505, 0.1066, 0.8519], ["O", 0.8669, 0.8653, 0.9423], ["Al", 0.7104, 0.9376, 0.1708], ["O", 0.7735, 0.2439, 0.6677], ["Al", 0.7938, 0.579, 0.7547], ["Al", 0.7865, 0.6055, 0.4671], ["Be", 0.9928, 0.5162, 0.8572], ["Al", 0.8208, 0.922, 0.5718], ["Al", 0.3699, 0.541, 0.9025], ["O", 0.4186, 0.6393, 0.5785], ["O", 0.78, 0.9441, 0.7193], ["Be", 0.0742, 0.7209, 0.7758], ["Al", 0.3479, 0.1846, 0.1263], ["O", 0.5407, 0.0067, 0.4309], ["O", 0.5341, 0.708, 0.0345], ["O", 0.9123, 0.0722, 0.0352], ["O", 0.1537, 0.811, 0.844], ["O", 0.5227, 0.4926, 0.9212], ["O", 0.6647, 0.6884, 0.4965], ["Al", 0.3018, 0.9084, 0.1572], ["O", 0.4584, 0.429, 0.3845], ["O", 0.047, 0.1878, 0.197], ["O", 0.1786, 0.0492, 0.7367], ["Be", 0.0267, 0.5986, 0.0846], ["Al", 0.521, 0.9324, 0.7498], ["Al", 0.875, 0.7109, 0.9506], ["Be", 0.05, 0.8108, 0.5615], ["O", 0.2211, 0.2891, 0.7895], ["O", 0.6574, 0.289, 0.3255], ["O", 0.5246, 0.8188, 0.6449], ["O", 0.0627, 0.5996, 0.2285], ["Al", 0.1567, 0.5142, 0.3301], ["O", 0.3494, 0.6882, 0.8832], ["O", 0.7449, 0.6488, 0.8935], ["Al", 0.7358, 0.9421, 0.8833], ["O", 0.3463, 0.0745, 0.5006], ["Al", 0.9978, 0.1997, 0.0499], ["O", 0.3695, 0.4773, 0.7607], ["O", 0.0404, 0.5706, 0.4442], ["Al", 0.7645, 0.1498, 0.004], ["O", 0.4654, 0.6401, 0.2636], ["O", 0.7407, 0.4521, 0.4421], ["O", 0.1215, 0.9191, 0.519], ["O", 0.7679, 0.9391, 0.4251], ["Al", 0.843, 0.1054, 0.7208], ["O", 0.2968, 0.8942, 0.6415], ["Al", 0.2288, 0.4261, 0.7197], ["O", 0.0483, 0.7946, 0.3305], ["Al", 0.5943, 0.1949, 0.2172], ["Al", 0.4456, 0.8064, 0.9352], ["O", 0.9687, 0.199, 0.7586], ["O", 0.7003, 0.9981, 0.0325], ["Al", 0.4926, 0.1036, 0.5396], ["O", 0.3172, 0.84, 0.0227], ["O", 0.1199, 0.1661, 0.5238], ["O", 0.1018, 0.5098, 0.7534], ["O", 0.8624, 0.5914, 0.6101], ["O", 0.2382, 0.2938, 0.1154], ["O", 0.8585, 0.8917, 0.2049], ["O", 0.5975, 0.868, 0.8684], ["O", 0.5728, 0.2344, 0.5447], ["O", 0.1164, 0.1961, 0.951], ["Al", 0.5283, 0.3281, 0.9913], ["Al", 0.5263, 0.7577, 0.184], ["O", 0.123, 0.691, 0.0375], ["Al", 0.8558, 0.4246, 0.0777], ["Al", 0.9027, 0.3317, 0.6977], ["O", 0.6354, 0.5716, 0.7192], ["O", 0.0817, 0.9131, 0.1309], ["Al", 0.804, 0.3426, 0.3463], ["O", 0.6746, 0.0612, 0.2542], ["Al", 0.4315, 0.483, 0.2422], ["O", 0.5143, 0.439, 0.5868]]}, "structure_after_r2scan": {"lattice_angstrom": [[11.079, -0.099, 0.19], [-0.099, 11.071, 0.222], [0.19, 0.222, 11.792]], "sites_fractional": [["Al", 0.6259, 0.2229, 0.6857], ["Al", 0.3437, 0.7199, 0.3302], ["O", 0.2501, 0.4169, 0.5746], ["O", 0.903, 0.3829, 0.2276], ["O", 0.9545, 0.6613, 0.8196], ["O", 0.5511, 0.0777, 0.6807], ["Be", 0.9939, 0.6658, 0.3389], ["Al", 0.4087, 0.8173, 0.5499], ["Al", 0.2655, 0.903, 0.7614], ["O", 0.2685, 0.5941, 0.4001], ["O", 0.4937, 0.8883, 0.1678], ["Al", 0.8917, 0.8708, 0.3642], ["O", 0.4139, 0.9054, 0.803], ["Be", 0.1092, 0.9217, 0.3999], ["O", 0.3877, 0.8485, 0.4039], ["O", 0.9119, 0.2412, 0.3974], ["Al", 0.2062, 0.0385, 0.5776], ["O", 0.9942, 0.0075, 0.362], ["Al", 0.1234, 0.0427, 0.225], ["O", 0.2679, 0.0522, 0.1354], ["O", 0.9064, 0.8124, 0.5224], ["O", 0.0819, 0.6899, 0.6267], ["O", 0.0148, 0.3953, 0.6026], ["Al", 0.9731, 0.115, 0.4686], ["O", 0.9706, 0.5185, 0.0059], ["O", 0.715, 0.4822, 0.0842], ["O", 0.4328, 0.1394, 0.2607], ["Be", 0.6527, 0.0104, 0.3835], ["Al", 0.9241, 0.9093, 0.0822], ["O", 0.4706, 0.3541, 0.1639], ["O", 0.1179, 0.3606, 0.362], ["Be", 0.2302, 0.7501, 0.9444], ["Al", 0.3767, 0.024, 0.3743], ["O", 0.2665, 0.4433, 0.9769], ["O", 0.8756, 0.2786, 0.0229], ["Al", 0.587, 0.3847, 0.4524], ["Be", 0.0081, 0.2887, 0.2894], ["Al", 0.0068, 0.5611, 0.5775], ["Al", 0.1215, 0.1646, 0.8057], ["Be", 0.8132, 0.7406, 0.2094], ["O", 0.2724, 0.7931, 0.2171], ["O", 0.88, 0.4462, 0.7985], ["Al", 0.5666, 0.6548, 0.5974], ["Al", 0.3695, 0.5141, 0.5027], ["O", 0.6781, 0.7613, 0.1896], ["Al", 0.128, 0.3292, 0.5099], ["Al", 0.6375, 0.5727, 0.9904], ["Al", 0.5317, 0.4525, 0.724], ["O", 0.218, 0.0034, 0.3417], ["Al", 0.2528, 0.281, 0.9571], ["O", 0.2666, 0.4904, 0.2105], ["Be", 0.244, 0.4213, 0.1065], ["O", 0.6386, 0.2218, 0.0771], ["O", 0.4025, 0.2266, 0.9938], ["Al", 0.1214, 0.7698, 0.1816], ["O", 0.576, 0.3189, 0.7837], ["O", 0.8948, 0.0522, 0.5881], ["O", 0.9071, 0.7176, 0.099], ["O", 0.8526, 0.6923, 0.3361], ["O", 0.7662, 0.0968, 0.8633], ["O", 0.8699, 0.8651, 0.9406], ["Al", 0.6699, 0.9267, 0.1759], ["O", 0.7824, 0.2406, 0.6703], ["Al", 0.7987, 0.5821, 0.7569], ["Al", 0.7849, 0.6076, 0.4616], ["Be", 0.994, 0.5206, 0.8599], ["Al", 0.8048, 0.9187, 0.5732], ["Al", 0.3784, 0.529, 0.9058], ["O", 0.4056, 0.6583, 0.5614], ["O", 0.746, 0.9436, 0.7128], ["Be", 0.0951, 0.682, 0.7624], ["Al", 0.3465, 0.1928, 0.1434], ["O", 0.5295, 0.0251, 0.4408], ["O", 0.5352, 0.6894, 0.0221], ["O", 0.9075, 0.064, 0.0496], ["O", 0.1707, 0.7883, 0.8206], ["O", 0.5219, 0.4689, 0.9478], ["O", 0.6533, 0.6786, 0.4783], ["Al", 0.3412, 0.9129, 0.1278], ["O", 0.4461, 0.4286, 0.3902], ["O", 0.0435, 0.1808, 0.2038], ["O", 0.1867, 0.0446, 0.7353], ["Be", 0.0289, 0.6172, 0.0859], ["Al", 0.5631, 0.9228, 0.7351], ["Al", 0.8823, 0.7058, 0.9474], ["Be", 0.0376, 0.8061, 0.5664], ["O", 0.2253, 0.2893, 0.7988], ["O", 0.6519, 0.2913, 0.3277], ["O", 0.5464, 0.8183, 0.6262], ["O", 0.0642, 0.6128, 0.2254], ["Al", 0.1501, 0.5167, 0.3229], ["O", 0.3539, 0.6777, 0.8937], ["O", 0.7498, 0.6352, 0.8979], ["Al", 0.7346, 0.9384, 0.9033], ["O", 0.3369, 0.111, 0.5056], ["Al", 0.0021, 0.1882, 0.0601], ["O", 0.3801, 0.4811, 0.7646], ["O", 0.0262, 0.5664, 0.43], ["Al", 0.7687, 0.1422, 0.0122], ["O", 0.4569, 0.6326, 0.255], ["O", 0.7422, 0.4531, 0.4341], ["O", 0.1073, 0.9231, 0.5321], ["O", 0.7556, 0.942, 0.4336], ["Al", 0.8421, 0.0979, 0.7254], ["O", 0.3072, 0.9076, 0.6159], ["Al", 0.2333, 0.4331, 0.7283], ["O", 0.0555, 0.8, 0.3362], ["Al", 0.5867, 0.1966, 0.2285], ["Al", 0.4544, 0.8014, 0.9195], ["O", 0.9763, 0.1923, 0.7601], ["O", 0.6931, 0.9904, 0.0405], ["Al", 0.4862, 0.1177, 0.5484], ["O", 0.3259, 0.8562, 0.9975], ["O", 0.1094, 0.1707, 0.5307], ["O", 0.1217, 0.5256, 0.7858], ["O", 0.8494, 0.5834, 0.6053], ["O", 0.2252, 0.2869, 0.1159], ["O", 0.8392, 0.8928, 0.2168], ["O", 0.605, 0.8581, 0.8708], ["O", 0.5693, 0.2537, 0.546], ["O", 0.12, 0.1781, 0.9555], ["Al", 0.5286, 0.324, 0.0224], ["Al", 0.5325, 0.7329, 0.1605], ["O", 0.1339, 0.7048, 0.0403], ["Al", 0.8586, 0.4214, 0.0841], ["Al", 0.9101, 0.3295, 0.7076], ["O", 0.6336, 0.5813, 0.7222], ["O", 0.0713, 0.9188, 0.1395], ["Al", 0.8032, 0.3423, 0.3445], ["O", 0.6606, 0.0559, 0.2587], ["Al", 0.4173, 0.4724, 0.25], ["O", 0.5205, 0.474, 0.5735]]}, "run_times": ["r²SCAN and HSE06 on the channel's crystal in our DFT code (8 atoms): 8 s on 16 vCPUs (Intel Xeon).", "melt and quench of the insulator on the channel with PET-MAD, 10 runs (300 atoms): 827 to 1,998 s each on 16 vCPUs (AMD EPYC, Intel Xeon).", "r²SCAN relaxation of the stack in our DFT code, 10 runs (396 atoms): 160 to 632 s each on 16 vCPUs (Intel Xeon).", "melt, quench and vibrations of the glass with PET-MAD, on its energy's gradient, 6 runs (132 atoms): 3,872 to 4,116 s each on 4 vCPUs (Intel Xeon).", "r²SCAN relaxation of the glass in our DFT code, 6 runs (132 atoms): 118 to 235 s each on 16 vCPUs (AMD EPYC).", "levels of the glass in our DFT code, once with HSE06 and twice with dielectric-dependent PBE0, 6 runs (132 atoms): 149 to 251 s each on 16 vCPUs (AMD EPYC, Intel Xeon)."]}